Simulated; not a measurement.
{"formula": "C9H13N5O6", "space_group": "P-1", "property": "spin–orbit splittings at the band edges", "method": {"name": "r²SCAN with spin–orbit coupling", "program": "dft", "known_error": "In our tests on 11 semiconductors with no atom heavier than tellurium, r²SCAN's split-off energies were typically 5% under the measured ones (in Carrier and Wei, arXiv:cond-mat/0403409), while its gaps are usually too narrow, and its spin splittings have had only one test against measurement (Sakano et al., arXiv:1205.3005)."}, "notes": ["The bands, and so the gap, were made self-consistent with spin–orbit coupling, with no atom moved.", "The crystal has an inversion, which with time reversal keeps every level twofold, so no band's spins are split.", "Coordinates of k are in the reciprocal axes of the conventional cell.", "The remaining notes are on the crystal's structure and ground state.", "In a crystal of molecules, the gap in r²SCAN+rVV10 was typically 35 to 45% narrower than by G₀W₀ in our tests."], "structure": {"cell": {"a": 6.806, "b": 8.094, "c": 11.496, "alpha": 111.8, "beta": 91.27, "gamma": 103.98}, "sites": [["C", "2i", 0.0209, 0.2099, 0.2941], ["C", "2i", 0.0904, 0.4736, 0.2413], ["C", "2i", 0.0875, 0.9891, 0.7458], ["C", "2i", 0.1311, 0.3177, 0.4138], ["C", "2i", 0.1989, 0.5864, 0.3579], ["C", "2i", 0.2235, 0.5085, 0.4469], ["C", "2i", 0.2923, 0.7874, 0.384], ["C", "2i", 0.3372, 0.6237, 0.57], ["C", "2i", 0.4694, 0.5757, 0.8524], ["H", "2i", 0.023, 0.0494, 0.6892], ["H", "2i", 0.0734, 0.789, 0.8757], ["H", "2i", 0.0681, 0.5224, 0.1676], ["H", "2i", 0.08, 0.0653, 0.8455], ["H", "2i", 0.2277, 0.3231, 0.571], ["H", "2i", 0.2491, 1.0067, 0.7328], ["H", "2i", 0.228, 0.8194, 0.3096], ["H", "2i", 0.2581, 0.8774, 0.474], ["H", "2i", 0.3558, 0.1725, 0.0251], ["H", "2i", 0.4061, 0.3488, 0.9659], ["H", "2i", 0.4116, 0.7687, 0.5903], ["H", "2i", 0.4582, 0.2487, 0.6901], ["H", "2i", 0.482, 0.2043, 0.2107], ["O", "2i", 0.1401, 0.232, 0.4918], ["O", "2i", 0.1658, 0.7031, 0.0569], ["O", "2i", 0.2244, 0.9415, 1.0063], ["O", "2i", 0.3835, 0.9595, 0.1784], ["O", "2i", 0.3853, 0.4103, 0.8267], ["O", "2i", 0.492, 0.1707, 0.6094], ["N", "2i", 0.0086, 0.2928, 0.2135], ["N", "2i", 0.258, 0.8653, 0.0816], ["N", "2i", 0.3507, 0.5505, 0.6517], ["N", "2i", 0.4169, 0.3075, 0.0392], ["N", "2i", 0.4536, 0.656, 0.7654]], "relaxed_in": "r²SCAN+rVV10", "starting_structure": "a measured one from the Crystallography Open Database"}, "values": {"r²SCAN_gap_without_the_coupling_eV": 2.3, "r²SCAN_gap_with_the_coupling_eV": 2.3, "valence_top_at": "zone-boundary point k = (0.5, 0, −0.5)", "conduction_bottom_at": "zone-boundary point k = (0, 0.5, 0)", "valence_spin_splitting_meV": 0, "valence_spin_splitting_coefficient_α_eV_Å": 0, "conduction_spin_splitting_meV": 0, "conduction_spin_splitting_coefficient_α_eV_Å": 0}, "ground_state": {"method": "r²SCAN+rVV10", "program": "dft", "energy_above_hull_meV_per_atom": 307, "magnetic_order": "none"}, "notes_on_the_results": {"notes": ["Without the coupling, neither edge is a threefold level that lies clear of the other bands, so no split-off energy is given.", "The remaining notes are on the crystal's structure and ground state.", "Its volume ends 7% smaller than in the measured structure from which it began. The calculation leaves out thermal and zero-point expansion."]}, "run_times": {"this_property": ["r²SCAN single point, 2 runs (66 atoms): 10 s (18 k-points) and 19 s (72 k-points) on 16 vCPUs (Intel Xeon).", "r²SCAN single point with band energies, 3 runs (66 atoms, 18 k-points): from 19 s (bands at 94 k-points) to 27 s (bands at 75 k-points) on 16 vCPUs (Intel Xeon), summing to 65 s.", "r²SCAN+SOC single point with band energies (66 atoms, 18 k-points, with a search for the band edges over many further k-points): 35 s on 16 vCPUs (Intel Xeon).", "Together these used 34 vCPU-minutes."]}}